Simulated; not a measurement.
{"formula": "FeAl2O4", "space_group": "Fd-3m", "property": "the elastic constants, and the bulk, shear and Young's moduli", "method": {"name": "small strains, starting from the crystal as relaxed in revTPSS", "program": "VASP 6.6.1", "run_in": "revTPSS", "as_run": ["VASP strained the relaxed crystal, in revTPSS."], "in_general": "The cell is strained slightly along each independent direction, its atoms are relaxed, and the elastic constants are read from the stresses, in the ground state's own method and magnetic order. The moduli are Hill's means for a dense polycrystal at 0 K. They say how a perfect crystal gives at first, and nothing of when it yields or breaks. Our DFT code, VASP or ABINIT gives the forces and stresses, and our own scripts fit the constants to them. Outside our DFT code they also relax the atoms, and they correct VASP's stress for its cutoff."}, "notes": ["VASP strained the relaxed crystal, in revTPSS."], "structure": {"origin_choice": 2, "cell": {"a": 8.163}, "sites": [["Fe", "8a", 0.125, 0.125, 0.125], ["Al", "16d", 0.5, 0.5, 0.5], ["O", "32e", 0.265, 0.265, 0.265]], "relaxed_in": "revTPSS", "starting_structure": "a calculated one from the Materials Project"}, "values": {"bulk_modulus_in_GPa": null, "shear_modulus_in_GPa": null, "Young's_modulus_in_GPa": null}, "notes_on_the_results": {"notes": ["Stiffness: no result. A strained cell's calculation didn't finish."]}, "run_times": {"this_calculation": ["The learned potential PET-OMat, finite-difference Hessian to precondition DFT's relaxation (14 atoms): 13 s on 4 vCPUs (AMD EPYC).", "VASP, revTPSS relaxation in a fixed cell for the elastic constants, unfinished (14 atoms, 10×10×10 k-mesh, spin-polarised): 5.0 h on 32 vCPUs (Intel Xeon).", "Together these used 160 vCPU-hours."]}}